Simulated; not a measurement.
{"formula": "PbCd(SeO4)2", "space_group": "R-3", "property": "effective masses", "method": {"name": "r²SCAN without spin–orbit coupling or phonons, as the bare bands' conductivity masses, averaged over each edge's carriers at 300 K", "program": "The DFT code and BoltzTraP2 26.3.1"}, "notes": ["A carrier's mass is the harmonic mean over directions.", "The distance to the next band is the least at one k-point, among the states within 0.1 eV of the edge.", "Spin–orbit coupling on its heavy atoms can change the masses markedly.", "Coordinates of k are in the reciprocal axes of the conventional cell.", "The remaining notes are on the crystal's structure and ground state.", "The gap in r²SCAN is typically 20 to 30% too narrow, by our tests.", "With spin–orbit coupling a gap in r²SCAN is usually too narrow, so it needn't be nearer the real one than the gap without."], "caution": "Some of these results are doubtful; see the notes after them.", "values": {"electron_mass_mₑ": 0.64, "electron_masses_by_direction_mₑ": {"in the ab plane": 0.52, "along c": 1.1}, "electron_density_of_states_mass_mₑ": 0.65, "effective_density_of_conduction_states_at_300_K_per_cm3": 1.3e+19, "conduction_bottom_at": "zone-boundary point k = (0, 0, 1.5)", "distance_to_the_next_conduction_band_eV": 1.28, "hole_mass_mₑ": 5.6, "hole_masses_by_direction_mₑ": {"in the ab plane": 5.3, "along c": 6.3}, "hole_density_of_states_mass_mₑ": 11, "effective_density_of_valence_states_at_300_K_per_cm3": 9.4e+20, "valence_top_at": "zone-boundary point k = (0, 0.5, 1)", "distance_to_the_next_valence_band_eV": 0.0}, "structure": {"cell": {"a": 5.106, "c": 22.024}, "sites": [["Pb", "3a", 0, 0, 0], ["Cd", "3b", 0, 0, 0.5], ["Se", "6c", 0, 0, 0.2513], ["O", "6c", 0, 0, 0.3261], ["O", "18f", 0.014, 0.3704, 0.4378]], "relaxed_in": "r²SCAN", "starting_structure": "a calculated one from the Alexandria database"}, "ground_state": {"method": "r²SCAN", "program": "dft", "energy_above_hull_meV_per_atom": 38, "magnetic_order": "none"}, "notes_on_the_results": {"notes": ["HSE06 puts the valence top near k = (0.33, 0.03, 0.94), so the holes' masses may differ from these."], "on_the_method": {"known_error": "We have no test on bands as narrow as its holes', whose masses depend strongly on the functional, and whose real carriers often hop as small polarons."}}, "run_times": {"this_property": ["r²SCAN single point with band energies (12 atoms, 64 k-points, bands at 56 k-points): 13 s on 4 vCPUs (Intel Xeon).", "r²SCAN single point with band energies, 4 runs (12 atoms, 64 k-points): from 9 s (bands at 296 k-points) to 16 s (bands at 320 k-points) on 16 vCPUs (Intel Xeon), summing to 50 s.", "BoltzTraP2, band interpolation and Boltzmann transport (12 atoms, 6 bands, 578 irreducible k-points): 8 s on 4 vCPUs (Intel Xeon).", "Together these used 15 vCPU-minutes."]}}